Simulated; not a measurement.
{"formula": "SrCdMn2Cl8", "space_group": "P2/m", "property": "orbital make-up of the electronic states", "method": {"name": "r²SCAN+U+rVV10 (U = 1.7 eV on Mn), with Löwdin's projections of the states", "program": "our DFT code", "known_error": "In our tests on eleven compounds of Cr to Ni, VASP's U, which acts on other orbitals than our DFT code's, gave the d states 1 to 9 points more of the valence edge, in one made the lowest empty state another band's, and moved the d states' centre up by up to 0.4 eV and the anion's p down by up to 0.6 in the five where those were compared, while another choice of orbitals often changes a share by 10 to 60% of itself."}, "notes": ["Our DFT code projects the states on free atoms' orbitals, made orthogonal by Löwdin's method, and our own script averages over energy, so counts and shares are approximate.", "A shell's centre is the mean energy of the middle 80% of its filled states, over all its element's atoms, and its marks are the means around their 10% and 90% points. Its count includes its share of the bonds, so a formally empty shell has one too.", "In our tests against measurement (in arXiv:1505.05245 and arXiv:2007.11150), r²SCAN put the d states of Zn and Cd 1.6 to 3.2 eV too high.", "Energies are from the valence-band top, and states are counted down to −12 eV, or −17 for Cd 4d and Cl 3p. A shell may have gaps between its marks, so its centre is a mean and needn't be a level. Weight in a distant band can pull a mark far out, and the centre too.", "The U lowers the filled states of the shell that it acts on and raises the empty ones, so these figures depend on its size.", "The shares of the highest filled and the lowest empty state are means over any states that are degenerate with them. Those within 0.3 eV can differ, since a flatter band nearby can outweigh that state.", "The empty d shell of Sr is projected on for the shares, and not for the counts.", "The d shell of Sr is wide enough to take in part of the neighbours' states, so its weight in the filled states can be too high.", "The remaining notes are on the crystal's structure and ground state.", "In our tests on five chlorides and bromides, the gap in r²SCAN with a U was up to 1.5 eV too narrow.", "r²SCAN+U+rVV10 can choose the wrong magnetic order, or give one to a crystal that really has none."], "caution": "Some of these results are doubtful; see the notes after them.", "values": {"filled_shells": {"Cd 4d": {"electrons_per_atom": 10.0, "centre_eV": -7.2, "lower_mark_eV": -7.4, "upper_mark_eV": -6.7}, "Mn 3d": {"electrons_per_atom": 5.2, "centre_eV": -2.7, "lower_mark_eV": -3.9, "upper_mark_eV": -0.6}, "Cl 3p": {"electrons_per_atom": 5.7, "centre_eV": -2.06, "lower_mark_eV": -3.8, "upper_mark_eV": -0.8}}, "shares_within_0.3_eV_of_the_valence_band_top_percent": {"Cl 3p": 65, "Mn 3d": 32, "Sr 4d": 1, "Cd 4d": 1, "the rest": 2}, "shares_within_0.3_eV_of_the_conduction_band_bottom_percent": {"Cl 3p": 13, "Mn 3d": 6, "the rest": 81}, "shares_of_the_highest_filled_state_percent": {"Cl 3p": 66, "Mn 3d": 31, "Cd 4d": 1, "the rest": 1}, "shares_of_the_lowest_empty_state_percent": {"Cl 3p": 9, "Mn 3d": 2, "the rest": 89}}, "structure": {"cell": {"a": 6.017, "b": 7.859, "c": 6.315, "beta": 90.73}, "sites": [["Sr", "1a", 0, 0, 0], ["Cd", "1b", 0, 0.5, 0], ["Mn", "2l", 0.5, 0.2582, 0.5], ["Cl", "2m", 0.2785, 0, 0.6378], ["Cl", "2n", 0.2651, 0.5, 0.6554], ["Cl", "4o", 0.2572, 0.2693, 0.17]], "relaxed_in": "r²SCAN+U+rVV10 (U = 1.7 eV on Mn)", "starting_structure": "a calculated one from the Alexandria database"}, "ground_state": {"method": "r²SCAN+U+rVV10", "program": "our DFT code", "energy_above_hull_meV_per_atom": 53, "magnetic_order": "antiferromagnetic"}, "notes_on_the_results": {"notes": ["The rest of the states lies in shells that aren't named, such as most elements' outer s, or in no orbital, as between the atoms. At the conduction-band bottom it is so large that the named shells are a poor description. Most metals' empty p shells aren't projected on, so their neighbours' counts and shares take in part of that weight."]}, "run_times": {"this_property": ["Our DFT code, r²SCAN+U+rVV10 single point with density of states, 2 runs (24 atoms, 4×4×4 k-mesh, 8×8×8 k-mesh for the density of states, spin-polarised): 3.5 to 9.5 min each on 16 vCPUs (Intel Xeon).", "Of these, the runs added for the analysis of the shells (methods run: r²SCAN+U+rVV10) used 2.5 vCPU-hours.", "Of these, the runs added for the analysis of the band edges (methods run: r²SCAN+U+rVV10) used 56 vCPU-minutes.", "A calculation may also rest on runs that weren't added for it."]}}